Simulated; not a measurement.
{"formula": "Cs2KSn2Br7", "space_group": "I4/mmm", "property": "effective masses", "method": {"name": "r²SCAN+rVV10 without spin–orbit coupling or phonons, as the bare bands' conductivity masses, averaged over each edge's carriers at 300 K", "program": "The DFT code and BoltzTraP2 26.3.1", "known_error": "In our tests against HSE06 with spin–orbit coupling, r²SCAN's mean masses were 8% off for the electrons of 12 semiconductors and 13% off for the holes of nine, which were mostly too light."}, "notes": ["A carrier's mass is the harmonic mean over directions.", "The distance to the next band is the least at one k-point, among the states within 0.1 eV of the edge.", "Spin–orbit coupling on its heavy atoms can change the masses markedly.", "Values are capped at 50 mₑ. A heavier mass is only rough, and the interpolation's noise can make it far too light.", "Coordinates of k are in the reciprocal axes of the conventional cell.", "The remaining notes are on the crystal's structure and ground state.", "With spin–orbit coupling a gap in r²SCAN+rVV10 is usually too narrow, so it needn't be nearer the real one than the gap without."], "caution": "The crystal's structure or ground state is in some doubt; see the notes after the results.", "structure": {"cell": {"a": 5.748, "c": 29.117}, "sites": [["Cs", "4e", 0, 0, 0.1787], ["K", "2a", 0, 0, 0], ["Sn", "4e", 0, 0, 0.4001], ["Br", "2b", 0, 0, 0.5], ["Br", "4e", 0, 0, 0.3003], ["Br", "8g", 0, 0.5, 0.0932]], "relaxed_in": "r²SCAN+rVV10", "starting_structure": "a calculated one from the Alexandria database"}, "values": {"electron_mass_mₑ": 0.26, "electron_masses_by_direction_mₑ": {"in the ab plane": 0.18, "along c": 9.0}, "electron_density_of_states_mass_mₑ": 0.81, "effective_density_of_conduction_states_at_300_K_per_cm3": 1.8e+19, "conduction_bottom_at": "zone-boundary point k = (0.5, 0.5, 0)", "distance_to_the_next_conduction_band_eV": 0.0, "hole_mass_mₑ": 0.17, "hole_masses_by_direction_mₑ": {"in the ab plane": 0.11, "along c": "over 50"}, "hole_density_of_states_mass_mₑ": 0.45, "effective_density_of_valence_states_at_300_K_per_cm3": 7.7e+18, "valence_top_at": "zone-boundary point k = (0.5, 0.5, 0)", "distance_to_the_next_valence_band_eV": 0.33}, "ground_state": {"method": "r²SCAN+rVV10", "program": "dft", "energy_above_hull_meV_per_atom": 53, "magnetic_order": "none"}, "notes_on_the_results": {"notes": ["Holes, whose edge lies at the zone-boundary point k = (0.5, 0.5, 0): 0.11 mₑ in the ab plane and over 25000 along c, with a harmonic mean of 0.17. Their density-of-states mass, with all bands and valleys, is 0.45 mₑ. At the edge's own wavevector, the next band lies 0.35 eV lower. Among the states within 0.1 eV of the edge, that vertical distance falls to about 0.33 eV.", "The remaining notes are on the crystal's structure and ground state.", "At its size, the gap in r²SCAN+rVV10 is typically 20 to 40% too narrow, by our tests, and can be under half the real one."]}, "run_times": {"this_property": ["r²SCAN+rVV10 single point with band energies, 2 runs (12 atoms, 25 k-points): 10 s (bands at 1 k-point) and 17 s (bands at 18 k-points) on 4 vCPUs (Intel Xeon).", "r²SCAN+rVV10 single point with band energies, 5 runs (12 atoms, 25 k-points): from 10 s (bands at 44 k-points) to 34 s (bands at 320 k-points) on 16 vCPUs (Intel Xeon), summing to 1.7 min.", "BoltzTraP2, band interpolation and Boltzmann transport (12 atoms, 6 bands, 379 irreducible k-points): 7 s on 4 vCPUs (AMD EPYC).", "Together these used 29 vCPU-minutes."]}}